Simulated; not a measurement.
{"property": "capture of carriers at a defect's level", "host": "α-quartz SiO₂", "formula": "SiO2", "space_group": "P3_221", "defect": "Ga on a site of Si next to an interstitial Li", "symbol": "Ga_Si–Li_i", "level": "(-1/-2)", "series": ["Capture at the levels of Ga_Si–Li_i in α-quartz SiO₂", "Capture at the (-1/-2) level of Ga_Si in α-quartz SiO₂, alone and with a neighbouring defect", "Capture at the (-1/-2) level of Li_i in α-quartz SiO₂, alone and with a neighbouring defect"], "method": "Every value is calculated by DFT, and not measured, in our plane-wave PAW DFT code. Each is under its method's name: the screened hybrid HSE06; DD-r²SCAN, which is r²SCAN with a share of 1/ε∞ = 0.417 of unscreened exact exchange; the middle-range hybrid HISS; or plain r²SCAN, whose gap is too narrow. The cell has 144 sites, on r²SCAN's lattice, with one mean-value k-point and smooth cutoffs centred on 510 eV (HSE06 and HISS) and 540 eV (DD-r²SCAN and r²SCAN). Each charge's start came from a search of many sites, shapes and spins in r²SCAN and HSE06, on an earlier build. HSE06 relaxed those starts. To find two states that a downhill path joins, one charge's structure is then given the other charge and relaxed. Each method relaxed both states at those spins, and followed each along the line through the minima, with closed shells kept unpolarised. Lower electronic states were searched for at both minima's structures, and not at the other points. The points take a looser SCF tolerance than the default, which moved a test's energy by under 0.2 meV. Where the carrier leaves its orbital on the defect, the difference of the two curves is extended as a straight line. Levels have Kumagai and Oba's correction (Phys. Rev. B 89, 195205), and count from that method's own band edges. The ions beyond the cell are added, as a second vibration that a point charge displaces, to the relaxation energies, Huang–Rhys factors, light, barriers and cross-sections. Cross-sections follow Alkauskas, Yan and Van de Walle (Phys. Rev. B 90, 075202), on each method's anharmonic curves. All take HSE06's electron–phonon coupling with the bands within 26 meV of the edge, uncorrected for the cell's charge, and a point charge's Sommerfeld factor at HSE06's harmonic mean mass. That analysis is by our own code. There is no spin–orbit coupling, dispersion term, vibrational entropy or narrowing of the gap by vibrations.", "lab_check": {"result": "This kind missed most of the marks that were set before it was compared with measurements. Only its levels passed. The figures are HSE06's, mostly for Si, Ge and GaN, and no gate oxide or silicon nitride was checked.", "levels": "Passed in HSE06 and DD-r²SCAN, and missed in the other two. 55 of 57 were found, and missed by 0.13 eV on average (10% of the gap), and by up to 0.67. DD-r²SCAN's missed by 0.13, HISS's by 0.18 and r²SCAN's by 0.28. Differences within a host missed by 0.14 eV, which is 90% of their mean size, though those over 0.2 eV had the right sign in 93% of pairs. The only three in oxides (Ga₂O₃ and ZnO) were all about 0.4 eV too shallow (34 to 71% of their depth). HSE06's gaps of GaN and AlN are 8% too narrow, and the other hybrids' 5 to 16% too wide. Oxides' gaps may be further off.", "relaxation_energies": "Missed. 20 were too large by 0.17 eV on average (53% of the measured mean), as an offset and not a factor, and the other hybrids' were larger still. In GaN about 0.07 eV of that comes from how the measured ones are defined. Changes within a host were good to 28%, and those over 0.1 eV had the right sign in 96% of pairs. Ten phonon energies were 37% too low, largely as they leave out the ions beyond the cell.", "light": "Missed. All 16 energies were too low, by 0.45 eV on average (17%; DD-r²SCAN's missed by 12% and HISS's by 11%) and by up to 1.3 in ZnO, though changes over 0.2 eV within a host all had the right sign. Ten widths in GaN were within 11% on average, but their order was unreliable.", "cross_sections": "Missed badly. 30 of 44 got a value. The 16 that release under three times their relaxation energy were off by a median factor of 10, and by up to 10⁵. The other 14 were off by a median factor of about 6,000, and by up to 10¹⁰ or more, nearly all too low, as were all 7 at attractive centres.", "barriers": "Missed. The cross-sections' own had a value for only 11, which missed by 0.02 eV on average, or as much as their size. Of the 16 classical barriers on the curves, 8 were under 0.1 eV, and the rest were 0.12 to 2.3 eV. So a high barrier or a small cross-section here doesn't show that the real capture is slow."}, "known_error": "A random sample, of 69 levels of 25 defects, was repeated in HSE06 in a cell about twice as large, at one k-point. In gaps over 2 eV the levels moved by 0.3% of the gap on average, the relaxation energies by 1.5% of their mean and the barriers by 5% of theirs. In narrower gaps those were 1.3%, 7% and 27%, the last mostly in a few cases. Cross-sections typically moved under twofold, but at worst by over 10⁵ (in Ge). By the later, fuller set of those repeats, about one in nine distances between the minima, and one in seven Huang–Rhys factors, moved by 10% or more. Searching 26 crossings in all coordinates changed their barriers by about 20% of their mean, and lowered 5 by over 0.1 eV. In a small cell, VASP's HSE06 repeated 172 sums of the two relaxation energies to 0.3% of their mean in the wider gaps, and to 0.5% in the narrower. In one more it ended in another electronic state, and was 55% higher. A barrier that rests on an extended curve is rough. Searching 61 defects again, with three times the random moves, found a lower state at 7 of their 183 stable charges (4%).", "definitions": "Q is the mass-weighted distance along the straight line from the higher charge's minimum (x = 0) to the lower's (x = 1). A charge's relaxation energy is its energy at the other's structure above its own minimum. Its phonon energy is from the cell's curvature along Q about that minimum, and its Huang–Rhys factor counts the phonons in its relaxation. A barrier on the curves is the least classical energy at which the two states meet, with the carrier at its band's edge. Tunnelling or a crossing off the line can make a real activation energy far lower, and a repulsive centre's field adds to it. Marcus's is (released − λ)²/4λ, for the mean relaxation energy λ, where the two are within twofold. A capture is inverted if it releases more than the final charge's relaxation energy. Light's energies are vertical ones, between the level and that band's edge. They're given where they lie in the gap and both charges keep the carrier on the defect, and don't show that it glows. A width is at half height, for a Gaussian. It takes one vibration along the line for all those in the cell, and so is narrower than they would give wherever soft and stiff ones both take part. A cross-section is for direct capture by many phonons alone, into one final structure, and is the coefficient over √(3kT/m), with the density-of-states mass. It leaves out capture through excited or hydrogen-like states, other vibrations, Auger capture and light, so a real one can be far larger. The carrier is taken to be in its band, though many oxides trap holes by themselves. A host's atom between the sites, with an empty site beside it, has sometimes just swung aside by about 1 Å, with its bonds whole. A small v is a vacancy.", "notes_with_values_in_HSE06_unless_they_name_another_method": ["Some of these results are doubtful; see the notes after them."], "band_gap_eV": {"HSE06": 7.82, "DD-r²SCAN": 10.58, "HISS": 8.97, "r²SCAN": 6.61}, "level_above_valence_band_eV": {"HSE06": 6.71, "DD-r²SCAN": 8.8, "HISS": 7.6, "r²SCAN": 5.9}, "distance_between_the_minima_u½Å": {"HSE06": 7.1, "DD-r²SCAN": 7.28, "HISS": 7.38, "r²SCAN": 6.93}, "longest_move_of_an_atom_Å": {"HSE06": 0.9, "DD-r²SCAN": 0.92, "HISS": 0.91, "r²SCAN": 0.89}, "part_of_each_relaxation_energy_from_ions_beyond_the_cell_eV": 0.33, "states": [{"charge": -1, "net_spin_μB": 1, "structure_in_HSE06": "One Li lies between the sites, with 5 O at 1.90 to 2.44 Å and 1 Ga at 2.41 Å. One Ga lies 0.57 Å from a 4-fold site of Si, with 4 O at 1.88 to 1.99 Å and 1 Li at 2.41 Å. Those two atoms are 2.41 Å apart.", "relaxation_energy_eV": {"HSE06": 2.49, "DD-r²SCAN": 2.77, "HISS": 2.71, "r²SCAN": 2.45}, "phonon_energy_meV": {"HSE06": 27, "DD-r²SCAN": 29, "HISS": 28, "r²SCAN": 28}, "Huang_Rhys_factor": {"HSE06": 81.0, "DD-r²SCAN": 87.0, "HISS": 87.0, "r²SCAN": 79.0}}, {"charge": -2, "net_spin_μB": 0, "structure_in_HSE06": "One O lies between the sites, with 2 Si at 1.69 to 1.76 Å and 1 Li at 1.94 Å. One Li lies between the sites, with 5 O at 1.92 to 2.43 Å and 1 Ga at 2.51 Å. One Ga lies 0.74 Å from a 4-fold site of Si, with 3 O at 1.85 to 2.03 Å, 1 Si at 2.49 Å and 1 Li at 2.51 Å. A 2-fold site of O is empty, 1.65 Å from the O, 2.45 Å from the Li and 1.16 Å from the Ga. Of the host's other atoms, these have drawn together: Si–Si from 3.06 to 2.57 Å.", "relaxation_energy_eV": {"HSE06": 2.2, "DD-r²SCAN": 2.35, "HISS": 2.4, "r²SCAN": 1.92}, "phonon_energy_meV": {"HSE06": 45, "DD-r²SCAN": 45, "HISS": 45, "r²SCAN": 44}, "Huang_Rhys_factor": {"HSE06": 44.0, "DD-r²SCAN": 47.0, "HISS": 49.0, "r²SCAN": 39.0}}], "electron_capture": {"reaction": "Ga_Si–Li_i(-1) + e⁻ → Ga_Si–Li_i(-2)", "centre": "repulsive", "energy_released_eV": {"HSE06": 1.11, "DD-r²SCAN": 1.78, "HISS": 1.37, "r²SCAN": 0.7}, "Marcus's_barrier_eV": {"HSE06": 0.16, "DD-r²SCAN": 0.06, "HISS": 0.14, "r²SCAN": 0.25}, "absorbed_light_that_frees_the_carrier_eV": {"HSE06": 3.6, "DD-r²SCAN": 4.55, "HISS": 4.08, "r²SCAN": 3.16}, "doubts_on_the_cross_section": "A point charge overstates the repulsion of so heavy or weakly screened a carrier.", "direct_multiphonon_cross_section_at_300_K_cm²": {"HSE06": 3.5e-24, "DD-r²SCAN": 6.2e-19, "HISS": 2.8e-23, "r²SCAN": "under 1e-24"}, "its_range_among_the_hybrids_in_decades": 5.2, "in_HSE06": {"coupling_eV_per_u½Å": 0.099, "coupling_taken_at": "Ga_Si–Li_i(-2)", "Sommerfeld_factor_at_300_K": 3.5e-05, "coefficient_at_300_K_cm³_per_s": 5.8e-17, "cross_section_cm²": {"150 K": "under 1e-24", "450 K": 1.5e-21}}}, "hole_capture": {"reaction": "Ga_Si–Li_i(-2) + h⁺ → Ga_Si–Li_i(-1)", "centre": "attractive", "energy_released_eV": {"HSE06": 6.71, "DD-r²SCAN": 8.8, "HISS": 7.6, "r²SCAN": 5.9}, "barrier_on_the_curves_eV": {"HSE06": "over 2.5", "DD-r²SCAN": "over 2.5", "HISS": "over 2.5", "r²SCAN": "not found, as too few points count"}, "Marcus's_barrier_eV": {"HSE06": 2.03, "DD-r²SCAN": "over 2.5", "HISS": 2.5, "r²SCAN": 1.58}, "emitted_light_eV": {"HSE06": 4.22, "DD-r²SCAN": 6.03, "HISS": 4.89, "r²SCAN": 3.45}, "its_width_at_0_K_eV": {"HSE06": 0.61, "DD-r²SCAN": 0.63, "HISS": 0.62, "r²SCAN": 0.6}, "doubts_on_the_cross_section": "An attractive centre often captures much faster through its hydrogen-like states.", "direct_multiphonon_cross_section_at_300_K_cm²": {"HSE06": "under 1e-24", "DD-r²SCAN": "under 1e-24", "HISS": "under 1e-24"}, "in_HSE06": {"coupling_eV_per_u½Å": 0.028, "coupling_taken_at": "Ga_Si–Li_i(-1)", "Sommerfeld_factor_at_300_K": 130.0}}, "agreement_between_methods": {"the_level_lies": {"in the gap's upper half": "HSE06, DD-r²SCAN, HISS and r²SCAN"}, "the_lower_barrier_on_the_curves_is": {"the electron's": "HSE06, DD-r²SCAN and HISS"}, "the_electron's_capture_is": {"not inverted": "HSE06, DD-r²SCAN, HISS and r²SCAN"}, "the_hole's_capture_is": {"inverted": "HSE06, DD-r²SCAN, HISS and r²SCAN"}, "range_of_λ_among_the_hybrids_as_percent_of_its_mean": 9}, "atoms_in_HSE06": {"orbital_that_takes_the_carrier": "By Löwdin's projections at x = 0.5 and one k-point, which can make like atoms differ, it has 54% on Ga1 (mostly s), 12% on O5 (mostly p), 8% on O1 (mostly p) and 5% on Si1 (mostly p), and 1% on the half of the atoms that is furthest from the defect.", "bonds_and_near_distances_that_change_most_Å_from_-1_to_-2": ["Si2–O5 2.883 → 1.763", "Si1–Ga1 3.080 → 2.488", "O5–Ga1 1.991 → 2.572", "Si2–Si1 2.858 → 2.567", "Si2–O7 1.601 → 1.718", "O5–Si1 1.574 → 1.686"], "columns": "atom | place at x = 0, in Å from the defect's middle | move to x = 1, in Å | moments at x = 0 and 1, in μB | Bader charges likewise", "nearest_atoms": ["Li1 | 0.74 -0.71 0.63 | 0.03 -0.09 0.09 | 0.01 0.00 | 0.90 0.90", "Ga1 | -0.74 0.71 -0.63 | 0.18 0.27 0.17 | 0.51 0.00 | 1.43 1.02", "O1 | -1.40 0.51 -2.37 | -0.03 0.37 0.29 | 0.12 0.00 | -1.54 -1.56", "O2 | 1.08 0.06 -1.07 | 0.07 -0.04 0.08 | 0.02 0.00 | -1.59 -1.60", "O3 | -1.03 -1.11 0.08 | -0.02 0.21 0.06 | 0.02 0.00 | -1.59 -1.60", "O4 | 2.23 -0.53 1.90 | 0.15 -0.08 0.03 | 0.00 0.00 | -1.69 -1.69", "O5 | 0.06 1.06 1.16 | 0.39 -0.35 0.73 | 0.12 0.00 | -1.58 -1.67", "Si1 | 0.75 2.46 1.43 | -0.12 -0.18 -0.13 | 0.03 0.00 | 3.33 3.00", "Si2 | 2.16 0.60 3.08 | -0.25 0.12 -0.20 | 0.00 0.00 | 3.34 3.33", "O6 | 1.54 3.13 0.17 | -0.05 -0.01 -0.07 | 0.01 0.00 | -1.68 -1.69", "O7 | 3.63 0.64 3.72 | -0.19 0.15 -0.06 | 0.00 0.00 | -1.68 -1.67"]}, "curves_in_HSE06": {"columns": "x | Q in u½Å | the cell's energy in eV above its own minimum, of Ga_Si–Li_i(-1) | of Ga_Si–Li_i(-2). Brackets mark a point that the curve leaves out, as one charge's electrons are changing their state there or before it, and a dash one that wasn't obtained.", "points": ["-0.67 | -4.74 | 2.577 | (4.770)", "-0.49 | -3.50 | 1.398 | (3.597)", "-0.33 | -2.37 | 0.617 | (2.778)", "-0.19 | -1.33 | 0.185 | 2.261", "0.00 | 0.00 | 0.000 | 1.867", "0.12 | 0.89 | 0.066 | 1.708", "0.25 | 1.78 | 0.234 | 1.563", "0.38 | 2.66 | 0.461 | 1.378", "0.50 | 3.55 | 0.714 | 1.123", "0.62 | 4.44 | 0.979 | 0.800", "0.75 | 5.33 | 1.268 | 0.447", "0.88 | 6.22 | 1.630 | 0.139", "1.00 | 7.10 | 2.154 | 0.000", "1.13 | 8.05 | 3.064 | 0.246", "1.20 | 8.53 | 3.763 | 0.634", "1.28 | 9.11 | 4.910 | 1.445", "1.36 | 9.66 | 6.384 | 2.654"]}, "host_crystal": {"primitive_cell_Å": ["4.9192 0.0000 0.0000", "-2.4596 4.2602 0.0000", "0.0000 0.0000 5.4160"], "supercell_matrix": [[-2, 1, 0], [-2, -3, 0], [2, 1, 2]], "nearest_image_Å": 13, "means_over_directions_in_r²SCAN": {"optical_permittivity": 2.4, "static_permittivity": 4.5, "mean_longitudinal_optical_phonon_meV": 124}, "masses_of_one_band_and_valley_in_HSE06": {"electron": {"density_of_states": 0.49, "harmonic_mean": 0.49}, "hole": {"density_of_states": 4.2, "harmonic_mean": 3.0}}}, "notes_on_the_results": {"notes_with_values_in_HSE06_unless_they_name_another_method": ["This Ga_Si–Li_i(-1) lies 0.03 eV above the lowest that was found at that charge. The level between the two charges' lowest states is at 6.74 eV from the valence band's edge.", "Ga_Si–Li_i(-1) is never the lowest charge (a negative U), by at least 0.68 eV: 0 and -2 are equal at 7.43 eV from the valence band's edge.", "The search for starts, in HSE06 or r²SCAN, met a state a little under its own lowest Ga_Si–Li_i(-2), at this charge or another, in which the host had rearranged further or another defect had formed. That state wasn't taken as a start.", "In HSE06, DD-r²SCAN, HISS and r²SCAN an atom moves by over 0.6 Å, so one straight vibration describes the change only roughly.", "A level that involves a strongly relaxed state can depend on the cell. "]}, "run_times": ["HSE06 relaxation and search for lower electronic states in our DFT code, 3 runs (145 atoms): 18 to 62 s each on one H100.", "HSE06 in our DFT code: both charges' relaxations, the points of both curves, and the searches for lower electronic states (145 atoms): 150 s on one H100.", "HSE06 relaxation of the perfect supercell, and band edges in the primitive cell, in our DFT code (144 atoms): 15 s on one H200.", "HSE06 electron–phonon couplings with the band edges in our DFT code (145 atoms): 117 s on one H100.", "DD-r²SCAN in our DFT code: both charges' relaxations, the points of both curves, and the searches for lower electronic states (145 atoms): 227 s on one H100.", "DD-r²SCAN relaxation of the perfect supercell, and band edges in the primitive cell, in our DFT code (144 atoms): 14 s on one H200.", "HISS in our DFT code: both charges' relaxations, the points of both curves, and the searches for lower electronic states (145 atoms): 253 s on one H100.", "HISS relaxation of the perfect supercell, and band edges in the primitive cell, in our DFT code (144 atoms): 24 s on one H200.", "r²SCAN in our DFT code: both charges' relaxations, the points of both curves, and the searches for lower electronic states (145 atoms): 730 s on 32 vCPUs (AMD EPYC 9755).", "r²SCAN relaxation of the perfect supercell, and band edges in the primitive cell, in our DFT code (144 atoms): 10 s on 32 vCPUs (AMD EPYC)."]}